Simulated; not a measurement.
{"formula": "FeSi", "space_group": "P2_13", "property": "the optical frequencies, with the atoms that move in each", "method": {"name": "lattice dynamics at Γ, starting from the crystal as relaxed in PBE+D3", "program": "our DFT code", "run_in": "PBE+D3", "as_run": ["Our DFT code calculated the vibrations at Γ by perturbation theory in PBE+D3, for the relaxed crystal."], "in_general": "The harmonic frequencies at the zone centre of the primitive cell are calculated in the ground state's own method and magnetic order, for a metal or an insulator. They leave out the longitudinal shift, anharmonicity and the rest of the zone, so they can't show that a crystal is stable. Against 15 or more crystals' measurements, r²SCAN's and HSE06's highest frequency was typically 2 or 3% off, more if soft. Our DFT code gives the force constants, or VASP the forces on displaced atoms, from which our own scripts take them. The scripts impose the crystal's symmetry and the acoustic sum rule, and find the modes."}, "notes": ["Our DFT code calculated the vibrations at Γ by perturbation theory in PBE+D3, for the relaxed crystal."], "values": {"lowest_optical_vibration_at_Γ_in_cm⁻¹": 217, "highest_vibration_at_Γ_without_the_longitudinal_shift_in_cm⁻¹": 485}, "structure": {"cell": {"a": 4.401}, "sites": [["Fe", "4a", 0.1126, 0.1126, 0.1126], ["Si", "4a", 0.4087, 0.4087, 0.4087]], "relaxed_in": "PBE+D3", "starting_structure": "a calculated one from the Materials Project"}, "notes_on_the_results": {"notes": ["Optical vibrations at Γ in cm⁻¹, each with the element that has the largest share of its kinetic energy: 217 (×2, 57% Fe), 242 (×3, 66% Fe), 253 (99% Fe), 309 (×3, 64% Fe), 358 (×3, 51% Si), 358 (×2, 57% Si), 382 (×3, 65% Si), 419 (99% Si), 485 (×3, 81% Si). In a polar crystal these are the transverse frequencies.", "Each element's frequency in cm⁻¹, if one of its atoms moved in every primitive cell, all in step, with the other atoms held, as a root mean square over sites and directions: Fe 289 and Si 362. The root mean square of all the frequencies at Γ, with the three acoustic ones as zero, is 328 cm⁻¹."]}, "run_times": {"this_calculation": ["Our DFT code, PBE+D3 DFPT Γ-point phonons with their ground state (8 atoms, 432 k-points): 31 s on 16 vCPUs (Intel Xeon)."]}}